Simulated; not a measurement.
{"formula": "CdTe", "space_group": "F-43m", "property": "an insulator's quasiparticle gap, as photoemission measures it", "method": {"name": "G₀W₀, starting from the crystal as relaxed in r²SCAN+rVV10", "program": "dft", "settings": {"start": "PBE"}, "as_run": ["G₀W₀ from PBE, by the DFT code, on the structure that r²SCAN+rVV10 relaxed in the DFT code, with the screening's full dependence on frequency and without spin–orbit coupling or phonons."], "by_quantity": ["band gap, least direct gap: G₀W₀ from PBE"], "in_general": "One step of many-body perturbation theory corrects a starting functional's band edges for screened exchange and correlation. Excitons, phonons and spin–orbit coupling, which usually lower absorption edges, are left out. Started from r²SCAN it averaged 0.1 eV above 24 simple solids' measured gaps, and started from HSE06 0.3, scattering by 0.2. From r²SCAN, shallow filled d levels left gaps too narrow, by 1.4 eV in CuCl and 0.5 in ZnO, probably partly because our basis is incomplete. The DFT code calculates the quasiparticle levels. Our own scripts extrapolate them in plane waves and k-points, interpolate the corrections onto the crystal's denser bands, and for heavy atoms may estimate spin–orbit coupling from its effect in r²SCAN.", "caveats": ["One step of GW depends on its start. From PBE it usually leaves gaps too narrow, most with shallow filled d levels, or where it more than doubles PBE's gap."]}, "notes": ["G₀W₀ from PBE, by the DFT code, on the structure that r²SCAN+rVV10 relaxed in the DFT code, with the screening's full dependence on frequency and without spin–orbit coupling or phonons."], "values": {"band_gap_by_G₀W₀_from_PBE_in_eV": 1.48, "least_direct_gap_by_G₀W₀_from_PBE_in_eV": 1.48, "excess_of_the_least_direct_gap_over_the_band_gap_by_G₀W₀_from_PBE_in_eV": 0}, "structure": {"cell": {"a": 6.52}, "sites": [["Cd", "4a", 0, 0, 0], ["Te", "4c", 0.25, 0.25, 0.25]], "relaxed_in": "r²SCAN+rVV10", "starting_structure": "a measured one from the Crystallography Open Database"}, "notes_on_the_results": {"notes": ["Band gap by G₀W₀: 1.48 eV, direct, at Γ.", "In PBE, G₀W₀'s two edge states lie 0.71 eV apart. With bare exact exchange in place of PBE's exchange and correlation they would lie 6.4 eV apart, so screening takes back 4.9 eV. The quasiparticles' weights Z are 0.74 at the top and 0.76 at the bottom.", "Convergence: 125 k-points, with the screening and the empty bands cut off at 100 eV, give an unconverged 1.35 eV. Extrapolating the mesh, from 64 and 125 points, changes that by +0.07 eV. Extrapolating the basis, by runs with harder PAW files and cutoffs of up to 600 eV on a coarser mesh, changes it by +0.06 eV. The numerical error is about ±0.08 eV, mostly from the k-mesh.", "Spin–orbit coupling narrows r²SCAN's gap by 0.26 eV."], "on_the_method": {"caveats": ["The numerical error is about ±0.08 eV, mostly from the k-mesh."], "uncertainty_of_the_calculation": {"band gap": "0.08 eV"}}}, "run_times": {"this_calculation": ["G₀W₀@PBE quasiparticle energies with their ground state, 5 runs (2 atoms): from 4 s (2×2×2 k-mesh, 175 bands, 100 eV screening cutoff) to 2.1 min (2×2×2 k-mesh, 1,277 bands, 400 eV screening cutoff) on 4 vCPUs, summing to 3.9 min.", "G₀W₀@PBE quasiparticle energies with their ground state (2 atoms, 2×2×2 k-mesh, 2,331 bands, 600 eV screening cutoff): 1.9 min on 16 vCPUs (AMD EPYC).", "r²SCAN+rVV10 single point with band energies (2 atoms, 5×5×5 k-mesh, bands at 13 k-points): 2 s on 4 vCPUs (Intel Xeon).", "r²SCAN single point, 2 runs (2 atoms): 2 s (5×5×5 k-mesh) and 6 s (8×8×8 k-mesh) on 4 vCPUs (Intel Xeon).", "r²SCAN single point with band energies, 3 runs (2 atoms, 5×5×5 k-mesh): from 2 s (bands at 2 k-points) to 3 s (bands at 47 k-points) on 4 vCPUs (Intel Xeon), summing to 7 s.", "r²SCAN+SOC single point with band energies (2 atoms, 5×5×5 k-mesh, with a search for the band edges over many further k-points): 10 s on 4 vCPUs (Intel Xeon).", "Together these used 47 vCPU-minutes."]}}